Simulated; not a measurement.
{"formula": "Gd3CuSiS7", "space_group": "P6_3", "property": "magnetic ground state among collinear orders", "method": {"name": "r²SCAN", "program": "dft", "known_error": "On compounds whose moments are Gd's in our tests, it told rightly whether a magnet has a net moment or is an antiferromagnet in 74 of 88, and gave a net moment to 14 of the 68 antiferromagnets. Its competing phases and elements may have used one too. Put on one zero, their energies agreed within 0.13 meV per atom in nine of ten, but about one magnetic run in fifty ended in another state."}, "notes": ["The moments are spins alone, and a site's is that within a sphere whose radius is about 0.4 of its atom's shortest bond.", "The gap in r²SCAN is typically 20 to 30% too narrow, by our tests."], "caution": "Some of these results are doubtful; see the notes after them.", "values": {"magnetic_order": "ferrimagnetic", "kind_of_order_is_decided_in_this_method": false, "net_moment_μB_per_formula_unit": 7.0, "magnetisation_T": 0.33, "site_moments_μB": {"Gd": [6.97, -6.98]}, "list_of_orders": [{"order": "spins opposed in half of the Gd–Gd pairs at 4.24 Å, 2/3 at 5.42 Å, half at 5.47 Å and all at 5.72 Å", "energy_meV_per_magnetic_atom": -1.2}, {"order": "spins opposed in 1/3 of the Gd–Gd pairs at 4.24 Å, 2/3 at 5.42 Å, 1/3 at 5.47 Å and none at 5.72 Å", "energy_meV_per_magnetic_atom": -1.0}, {"order": "the ground state's order (spins opposed in 2/3 of the Gd–Gd pairs at 4.24 Å, 2/3 at 5.42 Å, none at 5.47 Å and none at 5.72 Å)", "energy_meV_per_magnetic_atom": -0.9}, {"order": "spins opposed in 2/3 of the Gd–Gd pairs at 4.24 Å, 2/3 at 5.42 Å, 1/3 at 5.47 Å and none at 5.72 Å", "energy_meV_per_magnetic_atom": -0.9}, {"order": "parallel spins", "energy_meV_per_magnetic_atom": 0}]}, "structure": {"cell": {"a": 9.976, "c": 5.72}, "sites": [["Gd", "6c", 0.1271, 0.3571, 0], ["Cu", "2a", 0, 0, 0.4634], ["Si", "2b", "1/3", "2/3", 0.5888], ["S", "2b", "1/3", "2/3", 0.2217], ["S", "6c", 0.0911, 0.2544, 0.4771], ["S", "6c", 0.1088, 0.5851, 0.7349]], "relaxed_in": "r²SCAN", "starting_structure": "a calculated one from the Materials Project"}, "ground_state": {"method": "r²SCAN", "program": "dft", "energy_above_hull_meV_per_atom": 0}, "notes_on_the_results": {"notes": ["By their coarse meshes of k-points, the list's energies can be several meV off.", "The magnetic order is undecided, since the lowest states are too close to rank with confidence. One of them has opposed spins and no net moment, and the values are for another. Spins are opposed in 2/3 of the Gd–Gd pairs at 4.24 Å and in 2/3 at 4.72 Å. The pairs that S bridges at over 140° are Gd–S–Gd at 5.42 Å (152°), 2/3 opposed; and Gd–S–Gd at 5.47 Å (140°) and 5.72 Å (145°), all parallel.", "No state is clearly lower than this one, of those found from 14 collinear starts. The list's distances and energies, per Gd, are from rougher runs with fewer k-points, on the structure relaxed from parallel spins. With the full k-points, and relaxed only where that promised a gain, this state lies 0.9 meV per Gd below parallel spins. Relaxing this order promised next to no gain, so its structure is the one to which the parallel start relaxed. The gap depends on the order: in r²SCAN and on the same k-points, another state, with opposed spins and no net moment, has a gap that is 0.05 eV wider. In the rougher runs, an opposed order at −0.3 meV per Gd has a gap in r²SCAN that is 0.19 eV wider than parallel spins'. The list leaves out further states, from −0.7 up."]}}